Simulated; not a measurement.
{"material": "amorphous SiO₂/largely crystalline HfO₂ with an oxide layer of C, at 10.9×10¹⁴ cations/cm²", "family": "thinner and thicker dipole layers between amorphous silica and largely crystalline hafnia", "design": {"dopant": "C", "codopant": null, "share": 50, "cations": 12}, "added_cations_1e14_per_cm2": {"C": 10.88}, "method": "Learned potentials made this structure. NEP89 quenched the two films, and PET-MAD relaxed them, and then, with every mass set to 25 u, melted the middle of the stack at 5000 K, held it at 3200 K for 4.5 ps, cooled it to 1400 K in 9 ps and then to 100 K, and relaxed it. r²SCAN at 500 eV (PAW, Γ point, dipole correction) then relaxed it for up to 12 steps, towards 0.12 eV/Å. Atoms tagged 0 stayed where the potentials put them, and those tagged 2 moved as one body. The undoped stacks' and crystalline oxides' values were calculated beforehand in the DFT code, with the same PAW files. A threshold shift is the vacuum step of a blank, which is the same stack with a layer of HfO₂, less this stack's. In trials with C alone, at eight cations a cell, no chain of bonds joined the silica to the hafnia in 12 of 16 cells. The shift of such a cell is that of two separate faces with the oxide between them, and not of a bonded gate stack. About half of the carbon was free CO₂. The blank's layer has as many cations as this one. What HSE06 adds to the blank is taken from a blank with eight. No cell was tested for whether bonds still join the silica to the hafnia.", "check_against_measurements": "At this dose the method failed its check. With La, Al and Y, mean shifts from the blank were 0.37 V off, where predicting no shift gives 0.29, though the three came out in the measured order. From the stack with no layer, which wasn't the check's zero, they were 0.20 V off. The measured values were interpolated or scaled from other doses, and the other elements and quantities are unchecked at this one. No measured shift was compared for C.", "limits": "There is no silicon channel, gate metal or fixed charge, and the layer was put at the interface by hand. The potentials have no explicit long-range electrostatics. PET-MAD's energies favour large dipoles more than r²SCAN's do, so it probably exaggerates differences between layers. The slab's free faces can set its gap. The melt's height is fixed by an assumed volume for each oxide, which the added thickness mostly repeats.", "note": "This is one small glass. Its step scatters from glass to glass by 0.6 to 1.2 V, depending on the layer, so only the mean of many is a prediction. A state's shares are as the DFT code divides it among the atoms, and another division would give other shares.", "zero_of_the_shifts": "The blank only adds HfO₂ to HfO₂, which should shift nothing, yet its vacuum step lies 0.41 ± 0.05 V from that of the stack with no layer, for an unknown cause. So the zero of these shifts is unsure by about that much, and those from the blank were mostly more negative than the measured ones.", "r2SCAN": {"vacuum_step_hafnia_less_silica_eV": -1.696, "slab_gap_eV": 4.071, "highest_filled_state_shares": {"O": 0.94, "Si": 0.0, "Hf": 0.05, "C": 0.0}, "lowest_empty_state_shares": {"O": 0.39, "Si": 0.0, "Hf": 0.61, "C": 0.0}, "threshold_shift_V": 0.554, "largest_force_left_eV_per_angstrom": 0.5, "dopants": {"C": {"effective_coordination_number": 2.12, "oxygen_bond_angstrom": 1.181, "share_of_its_oxygens_on_Si": 0.0, "share_of_its_oxygens_on_Hf": 0.23}}, "Si_O_Si_bridges": 48, "oxygens_on_one_Si": 0, "O_O_bonds": 0}, "structure_from_the_learned_potentials": {"cell_angstrom": [10.5, 10.5, 32.0], "elements": "O O O O O O Si O Si Si Si O O O O O Si Si Si O O O O O O Si Si Si O O O Si O O O O Si O O O O Si O O O O Si Si O O Si Si O O Si O O O O O Si Si Si Si O O O Si O O O Si O O Hf O O Hf O Hf O O O Hf O Hf O O O O Hf O Hf Hf Hf Hf O O O O O O Hf O O O Hf O Hf O O O O Hf O O Hf Hf O O O Hf O O Hf O Hf O O O Hf Hf O O O Hf Hf O O O O Hf O O C C O O C C O O C O O O O O C C O O O O O O O C C C O O O O O C O O O C", "tags": "101110011011010001010010011000100001011110010000100011110011111001010101211122122221221112212111211211222111121122221212211221122111221221112221111111111111111111111111111111111111", "positions_angstrom": [[7.796, 2.61, 9.673], [5.072, 6.774, 6.328], [5.958, 5.642, 9.46], [5.95, 4.452, 16.099], [1.007, 8.295, 11.793], [7.881, 7.636, 5.991], [1.552, 8.604, 6.334], [8.152, 4.3, 11.609], [4.374, 5.282, 9.527], [4.148, 9.952, 6.166], [8.063, 10.492, 11.518], [3.795, 6.396, 10.536], [2.979, 3.093, 6.236], [3.579, 2.129, 12.23], [3.766, 5.393, 8.058], [9.77, 1.144, 8.423], [4.413, 2.364, 6.467], [5.472, 8.797, 11.942], [8.202, 1.289, 8.827], [4.041, 3.837, 10.185], [1.189, 4.68, 7.817], [5.832, 3.13, 6.159], [1.776, 0.247, 11.957], [2.469, 7.542, 7.198], [9.342, 5.638, 5.27], [1.002, 6.73, 11.451], [3.35, 0.6, 11.704], [9.357, 4.074, 5.717], [6.7, 7.83, 8.183], [0.802, 9.751, 7.197], [1.122, 6.494, 9.823], [0.252, 5.694, 8.678], [4.373, 0.968, 5.619], [9.897, 6.681, 7.678], [2.63, 5.498, 5.735], [8.013, 6.778, 10.415], [3.447, 0.871, 8.62], [8.048, 1.54, 12.041], [0.637, 9.856, 9.761], [5.964, 2.907, 11.65], [10.082, 6.064, 11.879], [7.42, 2.819, 6.439], [1.883, 1.278, 8.437], [4.35, 4.772, 12.606], [0.444, 3.66, 5.629], [4.423, 2.023, 8.055], [1.805, 4.212, 6.361], [0.62, 0.262, 8.436], [6.93, 9.54, 12.239], [3.784, 10.035, 7.759], [9.432, 7.019, 6.138], [6.34, 7.835, 6.605], [4.35, 9.941, 12.253], [9.662, 4.881, 9.556], [6.626, 7.126, 9.635], [2.203, 6.218, 12.436], [8.34, 2.939, 5.031], [7.462, 1.465, 7.372], [4.802, 7.462, 12.716], [3.744, 0.59, 10.147], [4.451, 3.401, 11.708], [8.938, 5.494, 10.869], [3.81, 6.257, 12.158], [3.541, 6.37, 6.783], [8.438, 3.956, 7.115], [7.843, 0.051, 9.865], [2.795, 9.296, 5.461], [7.512, 2.86, 11.255], [5.598, 9.187, 6.041], [9.584, 10.027, 11.869], [0.24, 7.899, 5.594], [0.6, 9.77, 11.365], [7.769, 3.107, 24.951], [1.022, 3.038, 20.944], [6.773, 6.52, 22.97], [9.273, 4.832, 23.365], [7.768, 10.108, 24.952], [3.93, 1.353, 25.448], [10.181, 5.679, 19.271], [1.265, 6.602, 26.543], [7.812, 1.355, 26.908], [10.297, 6.604, 25.149], [10.296, 3.104, 25.151], [8.159, 3.092, 22.795], [2.559, 4.853, 26.919], [1.265, 3.102, 26.544], [9.05, 8.35, 23.346], [6.407, 8.545, 22.754], [8.687, 10.184, 21.221], [7.812, 4.855, 26.906], [6.519, 3.102, 26.538], [1.121, 8.019, 23.149], [9.182, 4.854, 25.436], [10.116, 6.584, 22.69], [2.863, 6.655, 22.727], [10.419, 9.432, 22.212], [0.119, 1.353, 26.964], [3.996, 10.138, 21.136], [5.105, 6.44, 21.848], [5.373, 1.352, 26.969], [8.576, 3.428, 20.93], [5.008, 2.288, 18.034], [1.265, 10.102, 26.544], [0.118, 4.854, 26.965], [2.519, 6.606, 24.962], [6.789, 5.008, 19.051], [1.214, 6.787, 19.87], [2.74, 5.276, 19.402], [4.852, 3.277, 22.634], [10.295, 10.102, 25.153], [0.365, 9.465, 16.274], [0.585, 3.092, 12.226], [5.043, 10.103, 25.156], [6.519, 6.602, 26.537], [2.56, 1.356, 26.92], [5.372, 8.352, 26.969], [7.306, 10.441, 22.803], [9.182, 1.353, 25.436], [2.132, 1.743, 19.376], [2.517, 3.107, 24.961], [7.77, 6.607, 24.951], [5.016, 5.491, 19.654], [10.325, 4.74, 14.773], [2.56, 8.355, 26.918], [3.932, 8.352, 25.446], [8.945, 1.212, 23.296], [4.981, 8.44, 21.078], [5.372, 4.853, 26.969], [7.811, 8.354, 26.906], [4.719, 3.82, 20.825], [3.01, 10.315, 22.774], [8.471, 5.108, 19.986], [0.118, 8.352, 26.966], [5.043, 3.103, 25.156], [6.5, 1.768, 22.608], [6.519, 10.102, 26.538], [9.183, 8.353, 25.436], [8.195, 6.369, 21.571], [0.569, 1.907, 14.219], [6.616, 9.931, 20.656], [5.044, 6.602, 25.154], [3.93, 4.852, 25.448], [2.517, 10.109, 24.962], [3.796, 8.416, 23.307], [1.578, 2.393, 20.159], [2.935, 3.175, 15.831], [3.605, 10.0, 15.118], [8.85, 9.824, 15.184], [6.626, 8.397, 16.918], [2.322, 9.48, 18.518], [2.157, 3.689, 16.52], [1.209, 5.78, 21.793], [0.576, 2.505, 13.227], [2.936, 7.546, 20.905], [10.356, 7.901, 20.954], [3.887, 1.513, 23.308], [7.304, 2.007, 18.175], [3.73, 4.843, 23.352], [9.857, 9.644, 15.724], [3.165, 8.93, 15.057], [4.084, 5.645, 17.713], [5.75, 8.214, 10.458], [7.324, 4.228, 14.248], [2.723, 7.859, 14.997], [6.544, 4.444, 22.99], [9.618, 6.944, 14.825], [3.257, 9.901, 18.014], [7.84, 9.732, 20.212], [6.154, 2.14, 18.099], [6.631, 4.344, 15.171], [6.091, 9.42, 17.019], [5.342, 7.455, 19.466], [2.077, 6.709, 17.871], [7.151, 7.372, 16.782], [3.706, 2.667, 15.132], [2.952, 5.861, 18.22], [1.374, 9.03, 19.045], [8.229, 9.273, 19.185], [1.275, 0.283, 22.061], [9.974, 5.843, 14.791]]}, "structure_after_r2SCAN": {"cell_angstrom": [10.5, 10.5, 32.0], "elements": "O O O O O O Si O Si Si Si O O O O O Si Si Si O O O O O O Si Si Si O O O Si O O O O Si O O O O Si O O O O Si Si O O Si Si O O Si O O O O O Si Si Si Si O O O Si O O O Si O O Hf O O Hf O Hf O O O Hf O Hf O O O O Hf O Hf Hf Hf Hf O O O O O O Hf O O O Hf O Hf O O O O Hf O O Hf Hf O O O Hf O O Hf O Hf O O O Hf Hf O O O Hf Hf O O O O Hf O O C C O O C C O O C O O O O O C C O O O O O O O C C C O O O O O C O O O C", "tags": "101110011011010001010010011000100001011110010000100011110011111001010101211122122221221112212111211211222111121122221212211221122111221221112221111111111111111111111111111111111111", "positions_angstrom": [[7.807, 2.616, 9.672], [5.072, 6.774, 6.328], [5.948, 5.657, 9.478], [5.952, 4.026, 16.463], [0.983, 8.314, 11.79], [7.881, 7.636, 5.991], [1.552, 8.604, 6.334], [8.14, 4.318, 11.624], [4.364, 5.297, 9.532], [4.148, 9.952, 6.166], [8.055, 10.517, 11.525], [3.786, 6.42, 10.532], [2.979, 3.093, 6.236], [3.58, 2.149, 12.251], [3.766, 5.393, 8.058], [9.77, 1.144, 8.423], [4.413, 2.364, 6.467], [5.462, 8.821, 11.946], [8.202, 1.289, 8.827], [4.013, 3.856, 10.188], [1.189, 4.68, 7.817], [5.832, 3.13, 6.159], [1.76, 0.276, 11.959], [2.469, 7.542, 7.198], [9.342, 5.638, 5.27], [0.996, 6.75, 11.445], [3.336, 0.627, 11.714], [9.357, 4.074, 5.717], [6.7, 7.83, 8.183], [0.802, 9.751, 7.197], [1.118, 6.502, 9.82], [0.252, 5.694, 8.678], [4.373, 0.968, 5.619], [9.897, 6.681, 7.678], [2.63, 5.498, 5.735], [8.01, 6.79, 10.419], [3.447, 0.871, 8.62], [8.03, 1.565, 12.049], [0.626, 9.862, 9.764], [5.953, 2.931, 11.626], [10.082, 6.074, 11.881], [7.42, 2.819, 6.439], [1.883, 1.278, 8.437], [4.347, 4.795, 12.595], [0.444, 3.66, 5.629], [4.423, 2.023, 8.055], [1.805, 4.212, 6.361], [0.62, 0.262, 8.436], [6.923, 9.564, 12.246], [3.784, 10.035, 7.759], [9.432, 7.019, 6.138], [6.34, 7.835, 6.605], [4.339, 9.964, 12.262], [9.662, 4.887, 9.564], [6.621, 7.139, 9.642], [2.202, 6.256, 12.434], [8.34, 2.939, 5.031], [7.462, 1.465, 7.372], [4.793, 7.485, 12.711], [3.734, 0.611, 10.156], [4.438, 3.422, 11.707], [8.935, 5.507, 10.873], [3.807, 6.28, 12.154], [3.541, 6.37, 6.783], [8.438, 3.956, 7.115], [7.839, 0.062, 9.874], [2.795, 9.296, 5.461], [7.502, 2.882, 11.247], [5.598, 9.187, 6.041], [9.578, 10.064, 11.882], [0.24, 7.899, 5.594], [0.59, 9.795, 11.367], [7.101, 3.25, 25.418], [0.764, 3.136, 21.32], [6.141, 6.643, 23.416], [8.596, 4.985, 23.84], [7.1, 10.251, 25.419], [3.262, 1.496, 25.916], [9.584, 5.787, 19.739], [0.597, 6.745, 27.011], [7.144, 1.498, 27.376], [9.629, 6.747, 25.617], [9.628, 3.247, 25.619], [7.504, 3.228, 23.267], [1.891, 4.996, 27.387], [0.597, 3.245, 27.011], [8.4, 8.488, 23.798], [5.763, 8.669, 23.212], [8.017, 10.329, 21.67], [7.144, 4.997, 27.374], [5.851, 3.244, 27.005], [0.466, 8.167, 23.6], [8.514, 4.996, 25.903], [9.472, 6.72, 23.143], [2.212, 6.792, 23.191], [9.748, 9.568, 22.637], [-0.549, 1.495, 27.431], [3.328, 10.279, 21.612], [4.472, 6.573, 22.292], [4.704, 1.494, 27.436], [7.992, 3.565, 21.419], [4.246, 2.426, 18.529], [0.597, 10.244, 27.011], [-0.55, 4.997, 27.433], [1.85, 6.749, 25.429], [6.172, 5.119, 19.541], [0.598, 6.912, 20.31], [2.154, 5.418, 19.896], [4.189, 3.398, 23.107], [9.627, 10.245, 25.62], [-0.187, 9.936, 16.387], [0.412, 3.033, 12.312], [4.375, 10.245, 25.624], [5.851, 6.744, 27.004], [1.892, 1.499, 27.388], [4.704, 8.494, 27.436], [6.642, 10.576, 23.272], [8.514, 1.496, 25.904], [1.215, 1.604, 19.638], [1.849, 3.25, 25.428], [7.102, 6.749, 25.418], [4.398, 5.605, 20.139], [10.773, 5.177, 14.883], [1.892, 8.498, 27.385], [3.263, 8.495, 25.914], [8.283, 1.342, 23.759], [4.32, 8.583, 21.532], [4.704, 4.995, 27.436], [7.143, 8.497, 27.373], [4.106, 3.922, 21.297], [2.333, 10.445, 23.243], [7.869, 5.22, 20.442], [-0.55, 8.494, 27.433], [4.375, 3.245, 25.624], [5.844, 1.907, 23.09], [5.851, 10.244, 27.006], [8.515, 8.495, 25.903], [7.569, 6.487, 22.01], [0.061, 1.959, 14.346], [5.939, 10.084, 21.129], [4.376, 6.744, 25.622], [3.262, 4.995, 25.915], [1.849, 10.251, 25.429], [3.147, 8.55, 23.768], [0.988, 2.368, 20.478], [2.103, 3.389, 16.431], [2.856, 10.532, 14.904], [8.186, 10.128, 15.472], [6.05, 8.388, 17.427], [1.52, 9.51, 18.627], [1.353, 3.635, 17.287], [0.563, 5.915, 22.27], [0.238, 2.499, 13.331], [2.282, 7.691, 21.37], [9.729, 8.039, 21.387], [3.221, 1.635, 23.78], [6.496, 1.947, 18.864], [3.089, 4.988, 23.818], [9.249, 10.03, 15.926], [2.641, 9.395, 15.024], [3.474, 5.678, 18.165], [5.753, 8.237, 10.462], [7.348, 4.249, 14.617], [2.425, 8.257, 15.139], [5.888, 4.575, 23.446], [9.717, 7.247, 14.873], [2.358, 9.928, 17.975], [7.156, 9.907, 20.663], [5.37, 2.186, 18.693], [6.647, 4.138, 15.538], [5.335, 9.304, 17.341], [4.678, 7.579, 19.923], [1.478, 6.774, 18.302], [6.768, 7.471, 17.466], [2.846, 3.146, 15.572], [2.356, 5.943, 18.687], [0.667, 9.089, 19.323], [7.534, 9.491, 19.613], [0.607, 0.413, 22.517], [10.248, 6.214, 14.874]]}, "run_times": ["melt and quench of 2 cells with the learned potential PET-MAD, 64 runs (180 atoms): 2,877 to 6,051 s each on 4 vCPUs (AMD EPYC, Intel Xeon).", "r²SCAN relaxation, 117 runs (180 atoms): 285 to 1,718 s each on 16 vCPUs (AMD EPYC, Intel Xeon).", "HSE06 single point, 3 runs (180 atoms): 545 to 676 s each on 16 vCPUs (AMD EPYC).", "r²SCAN relaxation, 4 runs (180 atoms): 902 to 1,943 s each on 16 vCPUs (AMD EPYC, Intel Xeon)."]}